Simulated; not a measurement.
{"formula": "K3USi2O8", "space_group": "P-3m1", "property": "magnetic ground state among collinear orders", "method": {"name": "r²SCAN+U (U = 1 eV on uranium)", "program": "dft", "known_error": "On oxides and halides of Ce and uranium we have tested it on only two measured magnets, which are too few to give its error."}, "notes": ["The moments are spins alone, and a site's is that within a sphere whose radius is about 0.4 of its atom's shortest bond.", "The values with spin–orbit coupling rest on a further run, with no atom moved and the spins started along c. All the others leave it out. A small change in an actinide's spin doesn't show that the coupling matters little.", "The moments on uranium are the spins alone, without the orbital moment, which opposes the spin and is usually as large or larger. The real moments on uranium, and their order, may be quite different, or they may vanish.", "In our tests on UO₂, CeO₂ and CeF₃, the gap in r²SCAN+U was about 1 to 3 eV too narrow (against the measured gaps in Chen and Kaltsoyannis, J. Phys. Chem. C 126, 11426, 2022; Lukens et al., Chemical Science, 2023; and Itoh et al., Journal of Luminescence, 2009).", "With spin–orbit coupling a gap in r²SCAN+U is usually too narrow, so it needn't be nearer the real one than the gap without."], "caution": "Some of these results are doubtful; see the notes after them.", "values": {"magnetic_order": "ferromagnetic", "kind_of_order_is_decided_in_this_method": false, "net_moment_μB_per_formula_unit": 1.0, "magnetisation_T": 0.052, "site_moments_μB": {"U": 0.89}, "with_spin_orbit": {"sizes_of_spin_moments_μB": {"U": 0.83}, "net_spin_moment_μB_per_formula_unit": 0.94}, "without_it_on_the_same_k_points": {"sizes_of_spin_moments_μB": {"U": 0.89}, "net_spin_moment_μB_per_formula_unit": 1.0}, "list_of_orders": [{"order": "spins opposed in 2/3 of the U–U pairs at 5.65 Å and all at 8.05 Å", "energy_meV_per_magnetic_atom": -0.4}, {"order": "spins opposed in 2/3 of the U–U pairs at 5.65 Å and none at 8.05 Å", "energy_meV_per_magnetic_atom": -0.1}, {"order": "parallel spins", "energy_meV_per_magnetic_atom": 0}, {"order": "spins opposed in none of the U–U pairs at 5.65 Å and all at 8.05 Å", "energy_meV_per_magnetic_atom": 0.0}]}, "structure": {"cell": {"a": 5.652, "c": 8.05}, "sites": [["K", "1a", 0, 0, 0], ["K", "2d", "1/3", "2/3", 0.2384], ["U", "1b", 0, 0, 0.5], ["Si", "2d", "1/3", "2/3", 0.7348], ["O", "2d", "1/3", "2/3", 0.9297], ["O", "6i", 0.1768, 0.8232, 0.6574]], "relaxed_in": "r²SCAN+U (U = 1 eV on uranium)", "starting_structure": "a calculated one from the Alexandria database"}, "ground_state": {"method": "r²SCAN+U", "program": "dft", "energy_above_hull_meV_per_atom": 48}, "notes_on_the_results": {"notes": ["By their coarse meshes of k-points, the list's energies can be several meV off.", "The lowest orders that were compared lie within 1 meV per magnetic atom of each other, so in this method the crystal would order only below about 10 K, if at all, unless other pairs of spins couple more strongly.", "The magnetic order is undecided, since the lowest states are too close to rank with confidence. One of them has opposed spins and no net moment, and the values are for another.", "No state is clearly lower than this one, of those found from five collinear starts. The list's distances and energies, per U, are from rougher runs with fewer k-points, on the structure relaxed from parallel spins. With the full k-points, and relaxed only where that promised a gain, the best other state lies 0.2 meV per U lower. That is so slight that parallel spins are shown by convention. The gap depends on the order: in r²SCAN+U and on the same k-points, another state, with opposed spins and no net moment, has a gap that is 0.06 eV wider. The list leaves out the state without moments, which lies at +893.", "The electrons with a U may settle in several states, and this is the lowest that a search found in this cell."]}}